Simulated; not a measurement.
{"formula": "AuSn4", "space_group": "Ccce", "property": "core-level shift in X-ray photoemission", "of": {"line": "Au 4f", "reference": "gold, in space group 225"}, "method": {"name": "r²SCAN without spin–orbit coupling, with a core electron lifted to the Fermi level on one atom in a supercell of 40 atoms, and the valence electrons relaxed (ΔSCF). Our own script subtracts the reference crystal's result", "program": "VASP 6.6.1", "known_error": "In our tests on 43 lines of metals it missed the measured shifts by 0.3 eV on average, and Pd's and Pt's in intermetallics were about 0.6 too high."}, "notes": ["A positive shift is a higher binding energy than the reference's. The initial-state part is from the level's depth in the ground state, and the screening part is positive where the hole is screened less well than in the reference. Satellites, vibrations and surfaces are left out.", "The level's depth is from the crystal's own cell, and the screening part from two runs of the supercell with the same settings, with the hole and without. There the hole's atom is a species of its own, and the others may have softer PAW files.", "The reference was calculated at its measured structure.", "The remaining notes are on the crystal's structure and ground state.", "r²SCAN puts grey tin, the reference for Sn, about 0.1 eV per atom too far below white tin, the metal (against the real difference in Mehl et al., arXiv:2010.07168). So a metal's formation energy can be about 0.1 eV too high for each Sn atom, as our fit to measured intermetallics also finds, with a wide scatter. That changes its energy above the hull only where elemental Sn is a competing phase."], "values": {"binding_energy_from_the_fermi_level_eV": 85.07, "binding_energy_shift_eV": 1.07, "initial_state_part_eV": 1.17, "screening_part_eV": -0.09, "counted_from": "the Fermi level", "reference_counted_from": "the Fermi level"}, "structure": {"origin_choice": 2, "cell": {"a": 6.577, "b": 11.853, "c": 6.538}, "sites": [["Au", "4a", 0, 0.25, 0.25], ["Sn", "16i", 0.1647, 0.1194, 0.5852]], "relaxed_in": "r²SCAN", "starting_structure": "a measured one from the Crystallography Open Database"}, "ground_state": {"method": "r²SCAN", "program": "our DFT code", "energy_above_hull_meV_per_atom": 85, "magnetic_order": "none"}, "notes_on_the_results": {"notes": ["The remaining notes are on the crystal's structure and ground state.", "The crystal's relaxation began in space group Aea2 with 10 atoms in the primitive cell, and ended within 0.03 Å of the higher symmetry of space group Ccce."]}, "run_times": {"this_property": ["VASP, r²SCAN ground state with its core levels, 2 runs: 14 s (1 atom, 23×23×23 k-mesh) and 8.1 min (10 atoms, 360 k-points) on 16 vCPUs.", "VASP, r²SCAN ΔSCF core-level binding energy from a ground state and a core-hole run, 2 runs: 2.1 min (27 atoms, 4×4×4 k-mesh) and 6.0 min (40 atoms, 32 k-points) on 16 vCPUs.", "Together these used 4.4 vCPU-hours.", "Its runs, timed or not, include those on its reference."]}}